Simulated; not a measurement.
{"formula": "Mg2AgAl", "space_group": "Cmcm", "property": "electron–phonon coupling and superconductivity", "method": {"name": "An attempt at harmonic phonons and their coupling to the electrons by linear response in r²SCAN, without spin–orbit coupling", "program": "dft", "known_error": "In our tests, several metals that have been made had an imaginary phonon in PBEsol, and of the 48 that didn't, three had one in r²SCAN."}, "values": {"electron_phonon_coupling_lambda": null, "superconducting_temperature_K": null}, "structure": {"cell": {"a": 8.425, "b": 6.904, "c": 5.199}, "sites": [["Mg", "8g", 0.1872, 0.3416, 0.25], ["Ag", "4c", 0, 0.6692, 0.25], ["Al", "4a", 0, 0, 0]], "relaxed_in": "r²SCAN", "starting_structure": "a calculated one from the Alexandria database"}, "ground_state": {"method": "r²SCAN", "program": "dft", "energy_above_hull_meV_per_atom": 16, "magnetic_order": "none"}, "notes_on_the_results": {"notes": ["No value is given. In r²SCAN it has an imaginary harmonic phonon, of 2.8i meV at q = (0, 0.5, 0) in the reciprocal axes of the cell that is given. The crystal may distort, or be held by its atoms' own motion, or the functional may be wrong. A mode this small can also come from too few k-points. In that phonon, Ag has 46% of the atoms' mean square displacement, Mg 29% and Al 25%. That displacement is 98% along c. Of the mean square motion between Ag and its nearest neighbours (Mg and Al), nearly all is across the bonds. There were 3 runs, in which the phonons' mesh, the k-points and the Fermi surface's mesh stood for supercells of the following widths. At 16, 31 and 83 Å, a calculated phonon was imaginary, at 2.5i meV. At 16, 47 and 83 Å, a calculated phonon was imaginary, at 2.1i meV. At 17, 52 and 86 Å, a calculated phonon was imaginary, at 2.8i meV."]}, "run_times": {"this_property": ["r²SCAN single point, 2 runs (8 atoms): 7 s (72 k-points) and 24 s (576 k-points) on 4 vCPUs (Intel Xeon).", "r²SCAN relaxation (8 atoms, 240 k-points, 2 steps): 9 s on 16 vCPUs (Intel Xeon).", "r²SCAN DFPT electron–phonon coupling with its ground state, Boltzmann resistivity and Eliashberg equations, stopped early after an imaginary phonon, 2 runs (8 atoms): 3.5 min (6×6×6 k-mesh, 3×3×3 q-mesh) and 9.1 min (864 k-points, 32-point q-mesh) on 60 vCPUs (Intel Xeon).", "r²SCAN DFPT electron–phonon coupling with its ground state, Boltzmann resistivity and Eliashberg equations, completed despite an imaginary phonon (8 atoms, 9×9×9 k-mesh, 3×3×3 q-mesh, 16×16×16 fine k- and q-mesh): 22 min on 60 vCPUs (Intel Xeon).", "Together these used 34 vCPU-hours."]}}